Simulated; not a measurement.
{"material": "amorphous Ta₀.₈Ge₀.₂O₂.₄ on 4H-SiC", "family": "amorphous insulators on GaN and silicon carbide", "design": {"channel": "4H-SiC", "host": "Ta", "guest": "Ge", "share": 0.2, "nitrogen": 0}, "what": "one periodic stack of amorphous Ta₀.₈Ge₀.₂O₂.₄ and 4H-SiC(0001), with two interfaces", "formula": "Ta24C120Ge6H24O84Si120", "method": "Quenched from the melt with the learned potential PET-MAD, and partly relaxed in r²SCAN with the channel's inner planes held. The barriers use this stack's line-up, HSE06 edges for the channel, and dielectric-dependent PBE0 edges for the vibrating glass. The channel is two mirrored halves, whose backs are capped with hydrogen and face each other across a gap.", "check_against_measurements": {"summary": "Barriers for holes were compared with 18 photoemission values from three groups, mostly of simple oxides on GaN. A change of insulator within one group's values was 0.63 eV off, against 1.03 eV for predicting no change, but among the metal oxides alone it was hardly better than predicting no change. Barriers for electrons failed the same check (1.6 eV off, no better than no change), and oxynitrides, the interface's own dipole and the other properties are unchecked.", "properties": {"barrier for holes": {"bar": "missed, with an error in a change of 0.63 eV, where 0.5 was allowed and predicting no change gives 1.03", "least_change_taken_as_resolved": "0.65 eV"}}, "failed": {"barrier for electrons": "an error in a change of 1.63 eV, against a bar of 0.50 and 1.60 for predicting no change"}}, "known_limit": "Against 12 measured cases on GaN and SiC, ten of this method's conduction edges were within about 0.8 eV, as often high as low. MgO's was about 3 eV too low, and that of an oxide of Al and Ti 1.5 eV too high. So a change in the barrier for electrons between insulators was no better than predicting none.", "caveats": ["By our own rule, a cell is partly crystallised if its cations' strongest Bragg peak is over half a perfect crystal's. Glassy ones have 0.15 to 0.4 of it, and some lie between.", "The hybrid's gaps of these glasses can miss those of real films by about 2 eV either way. Silica's is 9.9 eV against a measured 8.9 (Afanas'ev and Stesmans, 2000), and MgO's barriers on GaN are 2.3 eV for holes and 0.1 for electrons, against a measured 1.2 and 2.8 (Supardan and colleagues, 2019)."], "quench_ps": 13.8, "partly_crystallised": false, "strongest_bragg_peak_of_the_cations": 0.233, "barriers_ev": {"electrons": -0.238, "holes": 2.89}, "r2scan_gap_at_one_k_point_ev": 1.785, "largest_force_left_ev_angstrom": 0.093, "structure_from_learned_potential": {"lattice_angstrom": [[9.228, 5.328, 0.0], [-9.228, 5.328, 0.0], [0.0, 0.0, 48.033]], "sites_fractional": [["Si", 0.0027, 0.5061, 0.5709], ["Si", 0.1699, 0.8377, 0.57], ["Si", 0.9987, 0.0011, 0.5706], ["Si", 0.1703, 0.3389, 0.5717], ["Si", 0.3357, 0.6664, 0.5709], ["Si", 0.3354, 0.1707, 0.57], ["Si", 0.5, 0.4988, 0.5705], ["Si", 0.6664, 0.8328, 0.5688], ["Si", 0.4976, 0.9979, 0.5703], ["Si", 0.6636, 0.3344, 0.5713], ["Si", 0.8379, 0.6686, 0.5699], ["Si", 0.8329, 0.1651, 0.5713], ["C", 0.1704, 0.6701, 0.5574], ["C", 0.3345, 0.003, 0.5571], ["C", 0.1661, 0.1688, 0.5583], ["C", 0.3355, 0.5015, 0.557], ["C", 0.4995, 0.8332, 0.557], ["C", 0.5007, 0.3351, 0.5565], ["C", 0.668, 0.6656, 0.5576], ["C", 0.8337, 0.0012, 0.5565], ["C", 0.6663, 0.167, 0.5587], ["C", 0.833, 0.4991, 0.5576], ["C", 0.0027, 0.8368, 0.557], ["C", 0.0001, 0.3352, 0.5591], ["Si", 0.1674, 0.6672, 0.5183], ["Si", 0.3334, 0.0004, 0.518], ["Si", 0.1664, 0.1672, 0.5186], ["Si", 0.3336, 0.5001, 0.5182], ["Si", 0.4994, 0.8331, 0.518], ["Si", 0.5002, 0.3339, 0.5179], ["Si", 0.6667, 0.666, 0.5182], ["Si", 0.8336, 0.0005, 0.5178], ["Si", 0.6667, 0.1668, 0.5187], ["Si", 0.833, 0.4995, 0.5184], ["Si", 0.0005, 0.8341, 0.518], ["Si", 0.0, 0.3336, 0.5189], ["C", 0.1667, 0.5, 0.5051], ["C", 0.3333, 0.8333, 0.5051], ["C", 0.1667, 1.0, 0.5051], ["C", 0.3333, 0.3333, 0.5051], ["C", 0.5, 0.6667, 0.5051], ["C", 0.5, 0.1667, 0.5051], ["C", 0.6667, 0.5, 0.5051], ["C", 0.8333, 0.8333, 0.5051], ["C", 0.6667, 1.0, 0.5051], ["C", 0.8333, 0.3333, 0.5051], ["C", 0.0, 0.6667, 0.5051], ["C", 0.0, 0.1667, 0.5051], ["Si", 0.1667, 0.5, 0.4657], ["Si", 0.3333, 0.8333, 0.4657], ["Si", 0.1667, 1.0, 0.4657], ["Si", 0.3333, 0.3333, 0.4657], ["Si", 0.5, 0.6667, 0.4657], ["Si", 0.5, 0.1667, 0.4657], ["Si", 0.6667, 0.5, 0.4657], ["Si", 0.8333, 0.8333, 0.4657], ["Si", 0.6667, 1.0, 0.4657], ["Si", 0.8333, 0.3333, 0.4657], ["Si", 0.0, 0.6667, 0.4657], ["Si", 0.0, 0.1667, 0.4657], ["C", 0.1667, 0.6667, 0.4526], ["C", 0.3333, 0.0, 0.4526], ["C", 0.1667, 0.1667, 0.4526], ["C", 0.3333, 0.5, 0.4526], ["C", 0.5, 0.8333, 0.4526], ["C", 0.5, 0.3333, 0.4526], ["C", 0.6667, 0.6667, 0.4526], ["C", 0.8333, 0.0, 0.4526], ["C", 0.6667, 0.1667, 0.4526], ["C", 0.8333, 0.5, 0.4526], ["C", 0.0, 0.8333, 0.4526], ["C", 0.0, 0.3333, 0.4526], ["Si", 0.1667, 0.6667, 0.4133], ["Si", 0.3333, 0.0, 0.4133], ["Si", 0.1667, 0.1667, 0.4133], ["Si", 0.3333, 0.5, 0.4133], ["Si", 0.5, 0.8333, 0.4133], ["Si", 0.5, 0.3333, 0.4133], ["Si", 0.6667, 0.6667, 0.4133], ["Si", 0.8333, 0.0, 0.4133], ["Si", 0.6667, 0.1667, 0.4133], ["Si", 0.8333, 0.5, 0.4133], ["Si", 0.0, 0.8333, 0.4133], ["Si", 0.0, 0.3333, 0.4133], ["C", 1.0, 0.5, 0.4003], ["C", 0.1667, 0.8333, 0.4003], ["C", 0.0, 0.0, 0.4003], ["C", 0.1667, 0.3333, 0.4003], ["C", 0.3333, 0.6667, 0.4003], ["C", 0.3333, 0.1667, 0.4003], ["C", 0.5, 0.5, 0.4003], ["C", 0.6667, 0.8333, 0.4003], ["C", 0.5, 1.0, 0.4003], ["C", 0.6667, 0.3333, 0.4003], ["C", 0.8333, 0.6667, 0.4003], ["C", 0.8333, 0.1667, 0.4003], ["Si", 1.0, 0.5, 0.3608], ["Si", 0.1667, 0.8333, 0.3608], ["Si", 0.0, 0.0, 0.3608], ["Si", 0.1667, 0.3333, 0.3608], ["Si", 0.3333, 0.6667, 0.3608], ["Si", 0.3333, 0.1667, 0.3608], ["Si", 0.5, 0.5, 0.3608], ["Si", 0.6667, 0.8333, 0.3608], ["Si", 0.5, 1.0, 0.3608], ["Si", 0.6667, 0.3333, 0.3608], ["Si", 0.8333, 0.6667, 0.3608], ["Si", 0.8333, 0.1667, 0.3608], ["C", 0.1667, 0.6667, 0.3477], ["C", 0.3333, 0.0, 0.3477], ["C", 0.1667, 0.1667, 0.3477], ["C", 0.3333, 0.5, 0.3477], ["C", 0.5, 0.8333, 0.3477], ["C", 0.5, 0.3333, 0.3477], ["C", 0.6667, 0.6667, 0.3477], ["C", 0.8333, 0.0, 0.3477], ["C", 0.6667, 0.1667, 0.3477], ["C", 0.8333, 0.5, 0.3477], ["C", 0.0, 0.8333, 0.3477], ["C", 0.0, 0.3333, 0.3477], ["H", 0.1667, 0.6667, 0.3254], ["H", 0.3333, 0.0, 0.3254], ["H", 0.1667, 0.1667, 0.3254], ["H", 0.3333, 0.5, 0.3254], ["H", 0.5, 0.8333, 0.3254], ["H", 0.5, 0.3333, 0.3254], ["H", 0.6667, 0.6667, 0.3254], ["H", 0.8333, 0.0, 0.3254], ["H", 0.6667, 0.1667, 0.3254], ["H", 0.8333, 0.5, 0.3254], ["H", 0.0, 0.8333, 0.3254], ["H", 0.0, 0.3333, 0.3254], ["Si", 0.998, 0.5037, 0.0001], ["Si", 0.1641, 0.8449, 0.9971], ["Si", 0.996, 0.0084, 0.0014], ["Si", 0.1646, 0.3396, 0.9997], ["Si", 0.3329, 0.6711, 0.9988], ["Si", 0.33, 0.1717, 0.9983], ["Si", 0.5033, 0.5062, 0.9989], ["Si", 0.6703, 0.8385, 0.0012], ["Si", 0.5009, 0.0024, 0.0002], ["Si", 0.6652, 0.3398, 0.0008], ["Si", 0.8328, 0.6717, 0.0005], ["Si", 0.8306, 0.1752, 0.001], ["C", 0.1659, 0.6745, 0.0111], ["C", 0.3332, 0.0052, 0.0116], ["C", 0.1667, 0.1729, 0.0128], ["C", 0.3348, 0.5052, 0.0122], ["C", 0.4993, 0.8351, 0.0126], ["C", 0.4965, 0.3365, 0.0123], ["C", 0.6664, 0.6699, 0.0138], ["C", 0.8309, 0.0078, 0.0144], ["C", 0.6627, 0.1708, 0.0137], ["C", 0.8336, 0.5046, 0.0137], ["C", 0.9992, 0.84, 0.0128], ["C", 0.9996, 0.3389, 0.0138], ["Si", 0.1665, 0.6685, 0.0515], ["Si", 0.3331, 0.0009, 0.0517], ["Si", 0.1671, 0.1681, 0.0522], ["Si", 0.3339, 0.5011, 0.0518], ["Si", 0.4995, 0.8331, 0.0522], ["Si", 0.4989, 0.3336, 0.052], ["Si", 0.6664, 0.6668, 0.0526], ["Si", 0.833, 0.0014, 0.0529], ["Si", 0.6657, 0.1672, 0.0526], ["Si", 0.8337, 0.5007, 0.0526], ["Si", 0.0002, 0.8342, 0.0521], ["Si", 0.0001, 0.3342, 0.0526], ["C", 0.1667, 0.5, 0.0654], ["C", 0.3333, 0.8333, 0.0654], ["C", 0.1667, 1.0, 0.0654], ["C", 0.3333, 0.3333, 0.0654], ["C", 0.5, 0.6667, 0.0654], ["C", 0.5, 0.1667, 0.0654], ["C", 0.6667, 0.5, 0.0654], ["C", 0.8333, 0.8333, 0.0654], ["C", 0.6667, 1.0, 0.0654], ["C", 0.8333, 0.3333, 0.0654], ["C", 0.0, 0.6667, 0.0654], ["C", 0.0, 0.1667, 0.0654], ["Si", 0.1667, 0.5, 0.1048], ["Si", 0.3333, 0.8333, 0.1048], ["Si", 0.1667, 1.0, 0.1048], ["Si", 0.3333, 0.3333, 0.1048], ["Si", 0.5, 0.6667, 0.1048], ["Si", 0.5, 0.1667, 0.1048], ["Si", 0.6667, 0.5, 0.1048], ["Si", 0.8333, 0.8333, 0.1048], ["Si", 0.6667, 1.0, 0.1048], ["Si", 0.8333, 0.3333, 0.1048], ["Si", 0.0, 0.6667, 0.1048], ["Si", 0.0, 0.1667, 0.1048], ["C", 0.1667, 0.6667, 0.118], ["C", 0.3333, 0.0, 0.118], ["C", 0.1667, 0.1667, 0.118], ["C", 0.3333, 0.5, 0.118], ["C", 0.5, 0.8333, 0.118], ["C", 0.5, 0.3333, 0.118], ["C", 0.6667, 0.6667, 0.118], ["C", 0.8333, 0.0, 0.118], ["C", 0.6667, 0.1667, 0.118], ["C", 0.8333, 0.5, 0.118], ["C", 0.0, 0.8333, 0.118], ["C", 0.0, 0.3333, 0.118], ["Si", 0.1667, 0.6667, 0.1573], ["Si", 0.3333, 0.0, 0.1573], ["Si", 0.1667, 0.1667, 0.1573], ["Si", 0.3333, 0.5, 0.1573], ["Si", 0.5, 0.8333, 0.1573], ["Si", 0.5, 0.3333, 0.1573], ["Si", 0.6667, 0.6667, 0.1573], ["Si", 0.8333, 0.0, 0.1573], ["Si", 0.6667, 0.1667, 0.1573], ["Si", 0.8333, 0.5, 0.1573], ["Si", 0.0, 0.8333, 0.1573], ["Si", 0.0, 0.3333, 0.1573], ["C", 1.0, 0.5, 0.1703], ["C", 0.1667, 0.8333, 0.1703], ["C", 0.0, 0.0, 0.1703], ["C", 0.1667, 0.3333, 0.1703], ["C", 0.3333, 0.6667, 0.1703], ["C", 0.3333, 0.1667, 0.1703], ["C", 0.5, 0.5, 0.1703], ["C", 0.6667, 0.8333, 0.1703], ["C", 0.5, 1.0, 0.1703], ["C", 0.6667, 0.3333, 0.1703], ["C", 0.8333, 0.6667, 0.1703], ["C", 0.8333, 0.1667, 0.1703], ["Si", 1.0, 0.5, 0.2097], ["Si", 0.1667, 0.8333, 0.2097], ["Si", 0.0, 0.0, 0.2097], ["Si", 0.1667, 0.3333, 0.2097], ["Si", 0.3333, 0.6667, 0.2097], ["Si", 0.3333, 0.1667, 0.2097], ["Si", 0.5, 0.5, 0.2097], ["Si", 0.6667, 0.8333, 0.2097], ["Si", 0.5, 1.0, 0.2097], ["Si", 0.6667, 0.3333, 0.2097], ["Si", 0.8333, 0.6667, 0.2097], ["Si", 0.8333, 0.1667, 0.2097], ["C", 0.1667, 0.6667, 0.2228], ["C", 0.3333, 0.0, 0.2228], ["C", 0.1667, 0.1667, 0.2228], ["C", 0.3333, 0.5, 0.2228], ["C", 0.5, 0.8333, 0.2228], ["C", 0.5, 0.3333, 0.2228], ["C", 0.6667, 0.6667, 0.2228], ["C", 0.8333, 0.0, 0.2228], ["C", 0.6667, 0.1667, 0.2228], ["C", 0.8333, 0.5, 0.2228], ["C", 0.0, 0.8333, 0.2228], ["C", 0.0, 0.3333, 0.2228], ["H", 0.1667, 0.6667, 0.2451], ["H", 0.3333, 0.0, 0.2451], ["H", 0.1667, 0.1667, 0.2451], ["H", 0.3333, 0.5, 0.2451], ["H", 0.5, 0.8333, 0.2451], ["H", 0.5, 0.3333, 0.2451], ["H", 0.6667, 0.6667, 0.2451], ["H", 0.8333, 0.0, 0.2451], ["H", 0.6667, 0.1667, 0.2451], ["H", 0.8333, 0.5, 0.2451], ["H", 0.0, 0.8333, 0.2451], ["H", 0.0, 0.3333, 0.2451], ["O", 0.6356, 0.3893, 0.8688], ["Ta", 0.6798, 0.5584, 0.9379], ["O", 0.5603, 0.5198, 0.9049], ["O", 0.4958, 0.6583, 0.6531], ["Ta", 0.1777, 0.5119, 0.9412], ["O", 0.8259, 0.6686, 0.967], ["O", 0.5259, 0.5122, 0.9649], ["Ta", 0.0402, 0.4686, 0.6777], ["O", 0.6713, 0.8364, 0.6025], ["O", 0.981, 0.9969, 0.6049], ["O", 0.3528, 0.2753, 0.7816], ["O", 0.6388, 0.4427, 0.6573], ["Ge", 0.1142, 0.0668, 0.7296], ["O", 0.7556, 0.7468, 0.9222], ["O", 0.7344, 0.008, 0.9236], ["O", 0.4569, 0.8782, 0.8329], ["O", 0.5727, 0.4866, 0.8215], ["Ta", 0.576, 0.5305, 0.8658], ["O", 0.8297, 0.9056, 0.8163], ["O", 0.3448, 0.6573, 0.6049], ["O", 0.9046, 0.3874, 0.8667], ["O", 0.9843, 0.0235, 0.9682], ["Ta", 0.8775, 0.8779, 0.7812], ["Ta", 0.8174, 0.3371, 0.9411], ["O", 0.5108, 0.9914, 0.966], ["O", 0.7637, 0.9898, 0.7029], ["O", 0.6777, 0.2831, 0.8222], ["Ta", 0.2203, 0.1971, 0.8641], ["O", 0.6417, 0.3327, 0.605], ["O", 0.0684, 0.4941, 0.7177], ["O", 0.4992, 0.9044, 0.6606], ["Ta", 0.2138, 0.0293, 0.9344], ["O", 0.5068, 0.0275, 0.737], ["O", 0.0602, 0.9958, 0.8557], ["O", 0.1925, 0.7792, 0.6521], ["O", 0.0769, 0.1874, 0.7137], ["Ta", 0.2291, 0.3456, 0.7911], ["O", 0.2663, 0.1551, 0.899], ["O", 0.363, 0.1837, 0.8359], ["O", 0.8525, 0.5678, 0.703], ["O", 0.0142, 0.5373, 0.6043], ["Ge", 0.7232, 0.2975, 0.8576], ["O", 0.3526, 0.9821, 0.9206], ["O", 0.4876, 0.858, 0.8976], ["O", 0.6937, 0.6973, 0.6914], ["O", 0.3735, 0.4019, 0.8616], ["O", 0.7784, 0.939, 0.6529], ["Ta", 0.8387, 0.928, 0.9388], ["Ta", 0.0113, 0.6835, 0.6282], ["O", 0.6395, 0.1127, 0.8666], ["Ta", 0.9425, 0.7086, 0.7303], ["O", 0.1198, 0.5945, 0.9116], ["Ta", 0.9874, 0.2911, 0.7281], ["Ta", 0.5401, 0.0032, 0.9275], ["O", 0.1906, 0.3645, 0.6051], ["O", 0.803, 0.1825, 0.7411], ["O", 0.2066, 0.6992, 0.8064], ["O", 0.0379, 0.0369, 0.7637], ["Ta", 0.3759, 0.9303, 0.6384], ["O", 0.6761, 0.3577, 0.9671], ["Ta", 0.5138, 0.3012, 0.8121], ["Ge", 0.7611, 0.6019, 0.6732], ["O", 0.031, 0.8927, 0.7145], ["Ta", 0.5871, 0.916, 0.8642], ["O", 0.6462, 0.1988, 0.9206], ["Ta", 0.0836, 0.4345, 0.8853], ["Ge", 0.8203, 0.9835, 0.6187], ["O", 0.8274, 0.1431, 0.6055], ["Ta", 0.3436, 0.6707, 0.8302], ["O", 0.3427, 0.5417, 0.8022], ["O", 0.1602, 0.3575, 0.9662], ["O", 0.8655, 0.6779, 0.6033], ["O", 0.1997, 0.4955, 0.6583], ["O", 0.173, 0.8414, 0.6044], ["O", 0.0237, 0.9648, 0.921], ["O", 0.9939, 0.4931, 0.9654], ["O", 0.8197, 0.1976, 0.9677], ["O", 0.7774, 0.954, 0.8678], ["O", 0.6921, 0.8473, 0.9679], ["Ta", 0.4177, 0.1115, 0.7558], ["O", 0.4908, 0.4868, 0.6049], ["O", 0.1628, 0.8769, 0.9635], ["O", 0.3132, 0.1671, 0.9637], ["O", 0.2998, 0.1343, 0.7286], ["O", 0.208, 0.575, 0.857], ["O", 0.7751, 0.6992, 0.8594], ["O", 0.2948, 0.9694, 0.7806], ["O", 0.9342, 0.5131, 0.6539], ["Ta", 0.6168, 0.8164, 0.6768], ["O", 0.9315, 0.2783, 0.6865], ["O", 0.9665, 0.3333, 0.9203], ["O", 0.4782, 0.9793, 0.6041], ["O", 0.0862, 0.7135, 0.7532], ["O", 0.5137, 0.7972, 0.7131], ["O", 0.727, 0.8998, 0.7625], ["O", 0.5127, 0.6965, 0.8525], ["O", 0.099, 0.3344, 0.7623], ["O", 0.3564, 0.3532, 0.6479], ["O", 0.3231, 0.6637, 0.9643], ["Ge", 0.8762, 0.8826, 0.8519], ["O", 0.9066, 0.7349, 0.6546], ["O", 0.1401, 0.2445, 0.8211], ["Ta", 0.4892, 0.305, 0.6318], ["Ta", 0.3404, 0.5072, 0.6307], ["O", 0.0016, 0.8104, 0.798], ["O", 0.8138, 0.7079, 0.7557], ["O", 0.3487, 0.1829, 0.6035], ["O", 0.2486, 0.4566, 0.9119], ["Ge", 0.1478, 0.7936, 0.7873], ["O", 0.4274, 0.1187, 0.6499], ["Ta", 0.6516, 0.9622, 0.733], ["O", 0.5715, 0.2596, 0.7737], ["O", 0.7967, 0.487, 0.9228], ["O", 0.0918, 0.267, 0.874]]}, "structure_after_r2scan": {"lattice_angstrom": [[9.228, 5.328, 0.0], [-9.228, 5.328, 0.0], [0.0, 0.0, 48.033]], "sites_fractional": [["Si", 0.0024, 0.502, 0.5707], ["Si", 0.1696, 0.8343, 0.57], ["Si", 0.9995, 0.9987, 0.5704], ["Si", 0.1709, 0.336, 0.5713], ["Si", 0.3365, 0.6641, 0.5709], ["Si", 0.3351, 0.1673, 0.5697], ["Si", 0.5016, 0.4967, 0.5698], ["Si", 0.6667, 0.8308, 0.5688], ["Si", 0.4982, 0.9952, 0.5701], ["Si", 0.6636, 0.3312, 0.5711], ["Si", 0.839, 0.6665, 0.5703], ["Si", 0.8333, 0.1628, 0.5713], ["C", 0.1702, 0.667, 0.5576], ["C", 0.3345, 1.0, 0.5573], ["C", 0.1666, 0.1665, 0.5583], ["C", 0.3361, 0.4995, 0.5569], ["C", 0.4999, 0.831, 0.557], ["C", 0.5009, 0.3322, 0.5565], ["C", 0.6694, 0.6643, 0.5579], ["C", 0.8341, 0.9991, 0.5566], ["C", 0.6669, 0.1648, 0.5588], ["C", 0.833, 0.4969, 0.5578], ["C", 0.0031, 0.8345, 0.5573], ["C", 0.0006, 0.3326, 0.5591], ["Si", 0.1676, 0.6667, 0.5183], ["Si", 0.3333, 0.9998, 0.518], ["Si", 0.1665, 0.1668, 0.5185], ["Si", 0.3337, 0.4999, 0.5181], ["Si", 0.4995, 0.8326, 0.518], ["Si", 0.5002, 0.3333, 0.5178], ["Si", 0.6672, 0.6658, 0.5182], ["Si", 0.8336, 0.0001, 0.5178], ["Si", 0.6668, 0.1664, 0.5187], ["Si", 0.8329, 0.4991, 0.5184], ["Si", 0.0006, 0.8337, 0.5181], ["Si", 0.9999, 0.3331, 0.5188], ["C", 0.1667, 0.5, 0.5051], ["C", 0.3333, 0.8333, 0.5051], ["C", 0.1667, 1.0, 0.5051], ["C", 0.3333, 0.3333, 0.5051], ["C", 0.5, 0.6667, 0.5051], ["C", 0.5, 0.1667, 0.5051], ["C", 0.6667, 0.5, 0.5051], ["C", 0.8333, 0.8333, 0.5051], ["C", 0.6667, 1.0, 0.5051], ["C", 0.8333, 0.3333, 0.5051], ["C", 0.0, 0.6667, 0.5051], ["C", 0.0, 0.1667, 0.5051], ["Si", 0.1667, 0.5, 0.4657], ["Si", 0.3333, 0.8333, 0.4657], ["Si", 0.1667, 1.0, 0.4657], ["Si", 0.3333, 0.3333, 0.4657], ["Si", 0.5, 0.6667, 0.4657], ["Si", 0.5, 0.1667, 0.4657], ["Si", 0.6667, 0.5, 0.4657], ["Si", 0.8333, 0.8333, 0.4657], ["Si", 0.6667, 1.0, 0.4657], ["Si", 0.8333, 0.3333, 0.4657], ["Si", 0.0, 0.6667, 0.4657], ["Si", 0.0, 0.1667, 0.4657], ["C", 0.1667, 0.6667, 0.4526], ["C", 0.3333, 0.0, 0.4526], ["C", 0.1667, 0.1667, 0.4526], ["C", 0.3333, 0.5, 0.4526], ["C", 0.5, 0.8333, 0.4526], ["C", 0.5, 0.3333, 0.4526], ["C", 0.6667, 0.6667, 0.4526], ["C", 0.8333, 0.0, 0.4526], ["C", 0.6667, 0.1667, 0.4526], ["C", 0.8333, 0.5, 0.4526], ["C", 0.0, 0.8333, 0.4526], ["C", 0.0, 0.3333, 0.4526], ["Si", 0.1667, 0.6667, 0.4133], ["Si", 0.3333, 0.0, 0.4133], ["Si", 0.1667, 0.1667, 0.4133], ["Si", 0.3333, 0.5, 0.4133], ["Si", 0.5, 0.8333, 0.4133], ["Si", 0.5, 0.3333, 0.4133], ["Si", 0.6667, 0.6667, 0.4133], ["Si", 0.8333, 0.0, 0.4133], ["Si", 0.6667, 0.1667, 0.4133], ["Si", 0.8333, 0.5, 0.4133], ["Si", 0.0, 0.8333, 0.4133], ["Si", 0.0, 0.3333, 0.4133], ["C", 1.0, 0.5, 0.4003], ["C", 0.1667, 0.8333, 0.4003], ["C", 0.0, 0.0, 0.4003], ["C", 0.1667, 0.3333, 0.4003], ["C", 0.3333, 0.6667, 0.4003], ["C", 0.3333, 0.1667, 0.4003], ["C", 0.5, 0.5, 0.4003], ["C", 0.6667, 0.8333, 0.4003], ["C", 0.5, 1.0, 0.4003], ["C", 0.6667, 0.3333, 0.4003], ["C", 0.8333, 0.6667, 0.4003], ["C", 0.8333, 0.1667, 0.4003], ["Si", 1.0, 0.5, 0.3608], ["Si", 0.1667, 0.8333, 0.3608], ["Si", 0.0, 0.0, 0.3608], ["Si", 0.1667, 0.3333, 0.3608], ["Si", 0.3333, 0.6667, 0.3608], ["Si", 0.3333, 0.1667, 0.3608], ["Si", 0.5, 0.5, 0.3608], ["Si", 0.6667, 0.8333, 0.3608], ["Si", 0.5, 1.0, 0.3608], ["Si", 0.6667, 0.3333, 0.3608], ["Si", 0.8333, 0.6667, 0.3608], ["Si", 0.8333, 0.1667, 0.3608], ["C", 0.1667, 0.6667, 0.3477], ["C", 0.3333, 0.0, 0.3477], ["C", 0.1667, 0.1667, 0.3477], ["C", 0.3333, 0.5, 0.3477], ["C", 0.5, 0.8333, 0.3477], ["C", 0.5, 0.3333, 0.3477], ["C", 0.6667, 0.6667, 0.3477], ["C", 0.8333, 0.0, 0.3477], ["C", 0.6667, 0.1667, 0.3477], ["C", 0.8333, 0.5, 0.3477], ["C", 0.0, 0.8333, 0.3477], ["C", 0.0, 0.3333, 0.3477], ["H", 0.1667, 0.6667, 0.3254], ["H", 0.3333, 0.0, 0.3254], ["H", 0.1667, 0.1667, 0.3254], ["H", 0.3333, 0.5, 0.3254], ["H", 0.5, 0.8333, 0.3254], ["H", 0.5, 0.3333, 0.3254], ["H", 0.6667, 0.6667, 0.3254], ["H", 0.8333, 0.0, 0.3254], ["H", 0.6667, 0.1667, 0.3254], ["H", 0.8333, 0.5, 0.3254], ["H", 0.0, 0.8333, 0.3254], ["H", 0.0, 0.3333, 0.3254], ["Si", 0.9987, 0.499, 0.0001], ["Si", 0.164, 0.8358, 0.9987], ["Si", 0.9954, 0.0035, 0.0012], ["Si", 0.1643, 0.3344, 0.0003], ["Si", 0.3314, 0.6649, 0.9989], ["Si", 0.3279, 0.1639, 0.9983], ["Si", 0.5017, 0.5009, 0.9997], ["Si", 0.6681, 0.833, 0.0016], ["Si", 0.5019, 0.9982, 0.9996], ["Si", 0.6643, 0.3356, 0.001], ["Si", 0.8323, 0.6689, 0.0005], ["Si", 0.8297, 0.1704, 0.0018], ["C", 0.1655, 0.6685, 0.0117], ["C", 0.3336, 0.9999, 0.0116], ["C", 0.1659, 0.1679, 0.0127], ["C", 0.3341, 0.5008, 0.0124], ["C", 0.498, 0.8308, 0.0124], ["C", 0.495, 0.3309, 0.0123], ["C", 0.6657, 0.6657, 0.014], ["C", 0.8303, 0.0031, 0.0143], ["C", 0.6616, 0.1672, 0.0137], ["C", 0.8336, 0.5017, 0.0131], ["C", 0.9991, 0.8358, 0.0129], ["C", 0.9993, 0.3346, 0.014], ["Si", 0.1664, 0.6671, 0.0518], ["Si", 0.3335, 0.0002, 0.0517], ["Si", 0.1669, 0.1671, 0.0522], ["Si", 0.3339, 0.5004, 0.052], ["Si", 0.4992, 0.8324, 0.0522], ["Si", 0.4984, 0.3322, 0.052], ["Si", 0.6663, 0.6661, 0.0527], ["Si", 0.8329, 0.0007, 0.0529], ["Si", 0.6651, 0.1664, 0.0527], ["Si", 0.8338, 0.5004, 0.0524], ["Si", 0.9999, 0.8335, 0.0522], ["Si", 0.9999, 0.3336, 0.0527], ["C", 0.1667, 0.5, 0.0654], ["C", 0.3333, 0.8333, 0.0654], ["C", 0.1667, 1.0, 0.0654], ["C", 0.3333, 0.3333, 0.0654], ["C", 0.5, 0.6667, 0.0654], ["C", 0.5, 0.1667, 0.0654], ["C", 0.6667, 0.5, 0.0654], ["C", 0.8333, 0.8333, 0.0654], ["C", 0.6667, 1.0, 0.0654], ["C", 0.8333, 0.3333, 0.0654], ["C", 0.0, 0.6667, 0.0654], ["C", 0.0, 0.1667, 0.0654], ["Si", 0.1667, 0.5, 0.1048], ["Si", 0.3333, 0.8333, 0.1048], ["Si", 0.1667, 1.0, 0.1048], ["Si", 0.3333, 0.3333, 0.1048], ["Si", 0.5, 0.6667, 0.1048], ["Si", 0.5, 0.1667, 0.1048], ["Si", 0.6667, 0.5, 0.1048], ["Si", 0.8333, 0.8333, 0.1048], ["Si", 0.6667, 1.0, 0.1048], ["Si", 0.8333, 0.3333, 0.1048], ["Si", 0.0, 0.6667, 0.1048], ["Si", 0.0, 0.1667, 0.1048], ["C", 0.1667, 0.6667, 0.118], ["C", 0.3333, 0.0, 0.118], ["C", 0.1667, 0.1667, 0.118], ["C", 0.3333, 0.5, 0.118], ["C", 0.5, 0.8333, 0.118], ["C", 0.5, 0.3333, 0.118], ["C", 0.6667, 0.6667, 0.118], ["C", 0.8333, 0.0, 0.118], ["C", 0.6667, 0.1667, 0.118], ["C", 0.8333, 0.5, 0.118], ["C", 0.0, 0.8333, 0.118], ["C", 0.0, 0.3333, 0.118], ["Si", 0.1667, 0.6667, 0.1573], ["Si", 0.3333, 0.0, 0.1573], ["Si", 0.1667, 0.1667, 0.1573], ["Si", 0.3333, 0.5, 0.1573], ["Si", 0.5, 0.8333, 0.1573], ["Si", 0.5, 0.3333, 0.1573], ["Si", 0.6667, 0.6667, 0.1573], ["Si", 0.8333, 0.0, 0.1573], ["Si", 0.6667, 0.1667, 0.1573], ["Si", 0.8333, 0.5, 0.1573], ["Si", 0.0, 0.8333, 0.1573], ["Si", 0.0, 0.3333, 0.1573], ["C", 1.0, 0.5, 0.1703], ["C", 0.1667, 0.8333, 0.1703], ["C", 0.0, 0.0, 0.1703], ["C", 0.1667, 0.3333, 0.1703], ["C", 0.3333, 0.6667, 0.1703], ["C", 0.3333, 0.1667, 0.1703], ["C", 0.5, 0.5, 0.1703], ["C", 0.6667, 0.8333, 0.1703], ["C", 0.5, 1.0, 0.1703], ["C", 0.6667, 0.3333, 0.1703], ["C", 0.8333, 0.6667, 0.1703], ["C", 0.8333, 0.1667, 0.1703], ["Si", 1.0, 0.5, 0.2097], ["Si", 0.1667, 0.8333, 0.2097], ["Si", 0.0, 0.0, 0.2097], ["Si", 0.1667, 0.3333, 0.2097], ["Si", 0.3333, 0.6667, 0.2097], ["Si", 0.3333, 0.1667, 0.2097], ["Si", 0.5, 0.5, 0.2097], ["Si", 0.6667, 0.8333, 0.2097], ["Si", 0.5, 1.0, 0.2097], ["Si", 0.6667, 0.3333, 0.2097], ["Si", 0.8333, 0.6667, 0.2097], ["Si", 0.8333, 0.1667, 0.2097], ["C", 0.1667, 0.6667, 0.2228], ["C", 0.3333, 0.0, 0.2228], ["C", 0.1667, 0.1667, 0.2228], ["C", 0.3333, 0.5, 0.2228], ["C", 0.5, 0.8333, 0.2228], ["C", 0.5, 0.3333, 0.2228], ["C", 0.6667, 0.6667, 0.2228], ["C", 0.8333, 0.0, 0.2228], ["C", 0.6667, 0.1667, 0.2228], ["C", 0.8333, 0.5, 0.2228], ["C", 0.0, 0.8333, 0.2228], ["C", 0.0, 0.3333, 0.2228], ["H", 0.1667, 0.6667, 0.2451], ["H", 0.3333, 0.0, 0.2451], ["H", 0.1667, 0.1667, 0.2451], ["H", 0.3333, 0.5, 0.2451], ["H", 0.5, 0.8333, 0.2451], ["H", 0.5, 0.3333, 0.2451], ["H", 0.6667, 0.6667, 0.2451], ["H", 0.8333, 0.0, 0.2451], ["H", 0.6667, 0.1667, 0.2451], ["H", 0.8333, 0.5, 0.2451], ["H", 0.0, 0.8333, 0.2451], ["H", 0.0, 0.3333, 0.2451], ["O", 0.6046, 0.3177, 0.8738], ["Ta", 0.6743, 0.5377, 0.9391], ["O", 0.5432, 0.4701, 0.9073], ["O", 0.5088, 0.6504, 0.6518], ["Ta", 0.1781, 0.4961, 0.9411], ["O", 0.8251, 0.6717, 0.9664], ["O", 0.5229, 0.5039, 0.9657], ["Ta", 0.0489, 0.4478, 0.6763], ["O", 0.6723, 0.8352, 0.6027], ["O", 0.9824, 0.9934, 0.6048], ["O", 0.3525, 0.2131, 0.7834], ["O", 0.6378, 0.4216, 0.6581], ["Ge", 0.1236, 0.0376, 0.7302], ["O", 0.7312, 0.7176, 0.9213], ["O", 0.7426, 0.9906, 0.9235], ["O", 0.4214, 0.8073, 0.8405], ["O", 0.5668, 0.4141, 0.8252], ["Ta", 0.5536, 0.4642, 0.8684], ["O", 0.8119, 0.8351, 0.8168], ["O", 0.347, 0.6547, 0.6052], ["O", 0.8694, 0.3061, 0.8728], ["O", 0.9831, 0.0108, 0.9677], ["Ta", 0.8867, 0.849, 0.7819], ["Ta", 0.8181, 0.3273, 0.9418], ["O", 0.5183, 0.9874, 0.9653], ["O", 0.7797, 0.976, 0.7029], ["O", 0.6403, 0.1784, 0.8324], ["Ta", 0.1946, 0.1359, 0.8642], ["O", 0.6411, 0.3251, 0.6051], ["O", 0.076, 0.4694, 0.7164], ["O", 0.5024, 0.8899, 0.6606], ["Ta", 0.2082, 0.9973, 0.9359], ["O", 0.53, 0.0199, 0.7365], ["O", 0.0298, 0.9346, 0.8583], ["O", 0.1957, 0.7659, 0.6521], ["O", 0.0856, 0.1521, 0.7123], ["Ta", 0.2235, 0.2823, 0.7908], ["O", 0.2486, 0.1071, 0.8987], ["O", 0.3337, 0.1128, 0.8376], ["O", 0.8377, 0.5342, 0.7043], ["O", 0.0124, 0.5257, 0.6046], ["Ge", 0.6837, 0.2109, 0.8682], ["O", 0.3533, 0.9572, 0.9213], ["O", 0.4753, 0.7901, 0.907], ["O", 0.6968, 0.6816, 0.6913], ["O", 0.3537, 0.3399, 0.8622], ["O", 0.7856, 0.9337, 0.6527], ["Ta", 0.8326, 0.8981, 0.9397], ["Ta", 0.0136, 0.6722, 0.6282], ["O", 0.5842, 0.0267, 0.8799], ["Ta", 0.9402, 0.6718, 0.7312], ["O", 0.1114, 0.5593, 0.9096], ["Ta", 0.0043, 0.2663, 0.7261], ["Ta", 0.542, 0.9813, 0.9265], ["O", 0.1931, 0.3599, 0.605], ["O", 0.8239, 0.1688, 0.741], ["O", 0.2024, 0.6448, 0.8052], ["O", 0.0533, 0.0133, 0.7649], ["Ta", 0.3786, 0.9158, 0.6382], ["O", 0.6758, 0.355, 0.9668], ["Ta", 0.504, 0.2262, 0.8175], ["Ge", 0.7603, 0.5806, 0.6738], ["O", 0.0385, 0.8584, 0.7169], ["Ta", 0.548, 0.8284, 0.871], ["O", 0.6545, 0.1858, 0.9211], ["Ta", 0.0639, 0.3784, 0.8877], ["Ge", 0.8229, 0.9813, 0.6183], ["O", 0.8297, 0.1412, 0.6058], ["Ta", 0.3172, 0.6029, 0.8315], ["O", 0.3313, 0.474, 0.805], ["O", 0.1605, 0.3473, 0.9667], ["O", 0.8684, 0.6725, 0.6039], ["O", 0.2159, 0.4916, 0.6582], ["O", 0.172, 0.8331, 0.6048], ["O", 0.0152, 0.9186, 0.9229], ["O", 0.998, 0.4869, 0.9653], ["O", 0.8166, 0.1913, 0.9686], ["O", 0.7448, 0.8928, 0.867], ["O", 0.6863, 0.8354, 0.9681], ["Ta", 0.4238, 0.0766, 0.7578], ["O", 0.4952, 0.484, 0.6044], ["O", 0.1625, 0.8522, 0.9645], ["O", 0.3075, 0.1457, 0.9635], ["O", 0.3081, 0.1017, 0.7302], ["O", 0.1701, 0.5039, 0.8554], ["O", 0.7498, 0.6369, 0.8617], ["O", 0.3043, 0.9108, 0.7778], ["O", 0.9402, 0.4982, 0.6547], ["Ta", 0.6244, 0.804, 0.6757], ["O", 0.9521, 0.2551, 0.6846], ["O", 0.9666, 0.3053, 0.924], ["O", 0.4803, 0.9751, 0.6042], ["O", 0.0731, 0.656, 0.7541], ["O", 0.5287, 0.7866, 0.713], ["O", 0.7468, 0.8849, 0.7626], ["O", 0.4827, 0.6254, 0.857], ["O", 0.1191, 0.3011, 0.7601], ["O", 0.3608, 0.3448, 0.6475], ["O", 0.3181, 0.6513, 0.9643], ["Ge", 0.8474, 0.8191, 0.8532], ["O", 0.9103, 0.7151, 0.6565], ["O", 0.1189, 0.1774, 0.8195], ["Ta", 0.4875, 0.2876, 0.6319], ["Ta", 0.3489, 0.4998, 0.6291], ["O", 0.0191, 0.7872, 0.7976], ["O", 0.8182, 0.6805, 0.7574], ["O", 0.347, 0.176, 0.6035], ["O", 0.2361, 0.4182, 0.9123], ["Ge", 0.148, 0.7454, 0.7865], ["O", 0.4258, 0.1031, 0.6503], ["Ta", 0.6699, 0.9483, 0.733], ["O", 0.5749, 0.1999, 0.7808], ["O", 0.8018, 0.4788, 0.9232], ["O", 0.0746, 0.2139, 0.8749]]}, "definitions": "The barrier for holes is the channel's valence edge less the insulator's, and that for electrons is the insulator's conduction edge less the channel's. By our own rule, the glass's valence edge passes over one filled level for every 20 anions, which in oxides usually puts it 0.2 to 0.7 eV under the highest, and with nitrogen can put it further. Its conduction edge passes over up to as many empty levels that are spread over fewer than ten atoms.", "run_times": ["r²SCAN and HSE06 on the channel's crystal (8 atoms): 8 s on 16 vCPUs (Intel Xeon).", "melt, quench and vibrations of the glass with PET-MAD, 6 runs (102 atoms): 1,553 to 2,145 s each on 4 vCPUs (AMD EPYC).", "r²SCAN relaxation of the glass in the DFT code, 6 runs (102 atoms): 282 to 823 s each on 16 vCPUs (Intel Xeon).", "levels of the glass in the DFT code, once with HSE06 and twice with dielectric-dependent PBE0, 6 runs (102 atoms): 458 to 1,643 s each on 16 vCPUs (Intel Xeon).", "melt and quench of the insulator on the channel with PET-MAD, 10 runs (282 atoms): 891 to 1,731 s each on 16 vCPUs (AMD EPYC, Intel Xeon).", "r²SCAN relaxation of the stack in the DFT code, 10 runs (378 atoms): 292 to 641 s each on 16 vCPUs (Intel Xeon)."]}